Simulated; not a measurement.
{"series": "F, at the dangling bond that H109 leaves in a stack of SiO₂ on relaxed Si₀.₇₅Ge₀.₂₅(001), and in stacks of the same bonding, by the channel's share of Ge", "what_changes": "the channel's share of Ge", "about": "These values are gathered from the members' own records, and the series may have further members that aren't given here. A pair of members is compared in the methods that have both. The methods disagree on it if two put it in opposite orders, each by more than any stated margin, and it's otherwise too close to tell if one is within that margin. Signs are counted likewise. A percentage is null where the mean size is within the margin. Agreement between methods doesn't show that they're right.", "quantities": [{"quantity": "the binding energy against the free atoms or radicals, in eV, with the Fermi level at mid-gap in the material that each member names", "methods_and_checks": [{"for": ["25%: a dangling bond on Ge, backed by three Si, with Si₀.₇₅Ge₀.₂₅"], "about": "Plane-wave PAW DFT, with waves that fade out about a cutoff of 510 eV and end at 561, the one k-point (¼, ¼, ¼) and 0.01 eV of Gaussian smearing. The meta-GGA r²SCAN and the screened hybrid HSE06 each relaxed all the atoms, at a fixed lattice. The learned potential PET-MAD proposed the forms. Each defect is in its lowest held charge, and a group such as OH is whole unless a note says otherwise. A layer's band edges are calculated apart, in the same functional on a k-mesh, and lined up by the potential at its inner atoms. They are the bulk material's, and lack a thin layer's confinement, though a monolayer's are those of the lone sheet. A crystal's have r²SCAN's shift from spin–orbit coupling, which nothing else has, and a glass's lie in the tails of its bands. Against 10 measured activation energies of H₂'s reaction with dangling bonds and of the H's loss, with zero-point terms, HSE06 was 0.35 eV off on average (16% of their size). That missed our marks, but beat predicting no change between like cases. The others' mean misses were: HISS 0.36 eV (17%), r²SCAN 0.39 eV (18%). At the Si and Ge of a channel, its barriers counted from H₂ in the gas were on average 0.33 eV too low (21%), and its energies to free an H atom 0.48 eV too high (18%). Some of the measured barriers count from H₂ dissolved in the oxide, which could move that first error by 0.1 eV (6%) either way. Those are all in Si, SiGe, SiC or SiO₂, and no other material's, passivant's or step's energy was checked. r²SCAN's anharmonic X–H stretches were on average 2.6% from 12 measured ones, some of them on free surfaces. That failed our check, as it did no better between like cases than predicting no change. Against 10 measured levels of dangling bonds at Si and SiC under SiO₂, HSE06 was 0.58 eV off on average (28% of the gap). That failed our check, as it did no better between like cases than predicting no change. On Si its +1/0 levels were on average 0.31 eV too low (28%), and its 0/−1 levels 0.13 eV too high (12%). On SiC those of a C adatom over a second-layer C, which may not be the measured centre, were 2.01 eV too high (62%). Against 46 measured levels of main-group defects in bulk crystals, placed in the middle of such stacks' channels, HSE06 gave a value for 43, and was 0.13 eV off on average (7% of the gap). That missed our marks, but beat predicting no change between like cases. Against 24 measured levels of transition metals placed likewise, HSE06 was 0.18 eV off on average (13% of the gap). That passed our check. Against 9 measured levels in insulators, which are less surely assigned, HSE06 gave a value for 7, and was 0.54 eV off on average (8% of the insulator's calculated gap), mostly too low. That missed our marks, but beat predicting no change between like cases. Against 36 measured valence offsets at insulators, HSE06 was 0.73 eV off on average (36% of their size), mostly too low. That missed our marks, but beat predicting no change between like cases. HSE06's isotropic hyperfine couplings were a median of 22% from 9 measured ones. That missed our marks, but beat predicting no change between like cases. On SiO₂ on relaxed Si₀.₇₅Ge₀.₂₅(001): The alloy's order has two planes of pure Si and two of half Ge in turn, which a trend with depth will follow."}, {"for": ["50%: a dangling bond on Ge, backed by two Si and one Ge, with Si₀.₅Ge₀.₅"], "about": "Plane-wave PAW DFT, with waves that fade out about a cutoff of 510 eV and end at 561, the one k-point (¼, ¼, ¼) and 0.01 eV of Gaussian smearing. The meta-GGA r²SCAN and the screened hybrid HSE06 each relaxed all the atoms, at a fixed lattice. The learned potential PET-MAD proposed the forms. Each defect is in its lowest held charge, and a group such as OH is whole unless a note says otherwise. A layer's band edges are calculated apart, in the same functional on a k-mesh, and lined up by the potential at its inner atoms. They are the bulk material's, and lack a thin layer's confinement, though a monolayer's are those of the lone sheet. A crystal's have r²SCAN's shift from spin–orbit coupling, which nothing else has, and a glass's lie in the tails of its bands. Against 10 measured activation energies of H₂'s reaction with dangling bonds and of the H's loss, with zero-point terms, HSE06 was 0.35 eV off on average (16% of their size). That missed our marks, but beat predicting no change between like cases. The others' mean misses were: HISS 0.36 eV (17%), r²SCAN 0.39 eV (18%). At the Si and Ge of a channel, its barriers counted from H₂ in the gas were on average 0.33 eV too low (21%), and its energies to free an H atom 0.48 eV too high (18%). Some of the measured barriers count from H₂ dissolved in the oxide, which could move that first error by 0.1 eV (6%) either way. Those are all in Si, SiGe, SiC or SiO₂, and no other material's, passivant's or step's energy was checked. r²SCAN's anharmonic X–H stretches were on average 2.6% from 12 measured ones, some of them on free surfaces. That failed our check, as it did no better between like cases than predicting no change. Against 10 measured levels of dangling bonds at Si and SiC under SiO₂, HSE06 was 0.58 eV off on average (28% of the gap). That failed our check, as it did no better between like cases than predicting no change. On Si its +1/0 levels were on average 0.31 eV too low (28%), and its 0/−1 levels 0.13 eV too high (12%). On SiC those of a C adatom over a second-layer C, which may not be the measured centre, were 2.01 eV too high (62%). Against 46 measured levels of main-group defects in bulk crystals, placed in the middle of such stacks' channels, HSE06 gave a value for 43, and was 0.13 eV off on average (7% of the gap). That missed our marks, but beat predicting no change between like cases. Against 24 measured levels of transition metals placed likewise, HSE06 was 0.18 eV off on average (13% of the gap). That passed our check. Against 9 measured levels in insulators, which are less surely assigned, HSE06 gave a value for 7, and was 0.54 eV off on average (8% of the insulator's calculated gap), mostly too low. That missed our marks, but beat predicting no change between like cases. Against 36 measured valence offsets at insulators, HSE06 was 0.73 eV off on average (36% of their size), mostly too low. That missed our marks, but beat predicting no change between like cases. HSE06's isotropic hyperfine couplings were a median of 22% from 9 measured ones. That missed our marks, but beat predicting no change between like cases. For SiO₂ on relaxed Si₀.₅Ge₀.₅(001), the HSE06 barrier for electrons from Si₀.₅Ge₀.₅ into amorphous SiO₂, as a mean over its interfaces, is 0.82 eV (27%) under one laboratory's measurement. "}, {"for": ["75%: a dangling bond on Ge, backed by two Ge and one Si, with Si₀.₂₅Ge₀.₇₅"], "about": "Plane-wave PAW DFT, with waves that fade out about a cutoff of 510 eV and end at 561, the one k-point (¼, ¼, ¼) and 0.01 eV of Gaussian smearing. The meta-GGA r²SCAN and the screened hybrid HSE06 each relaxed all the atoms, at a fixed lattice. The learned potential PET-MAD proposed the forms. Each defect is in its lowest held charge, and a group such as OH is whole unless a note says otherwise. A layer's band edges are calculated apart, in the same functional on a k-mesh, and lined up by the potential at its inner atoms. They are the bulk material's, and lack a thin layer's confinement, though a monolayer's are those of the lone sheet. A crystal's have r²SCAN's shift from spin–orbit coupling, which nothing else has, and a glass's lie in the tails of its bands. Against 10 measured activation energies of H₂'s reaction with dangling bonds and of the H's loss, with zero-point terms, HSE06 was 0.35 eV off on average (16% of their size). That missed our marks, but beat predicting no change between like cases. The others' mean misses were: HISS 0.36 eV (17%), r²SCAN 0.39 eV (18%). At the Si and Ge of a channel, its barriers counted from H₂ in the gas were on average 0.33 eV too low (21%), and its energies to free an H atom 0.48 eV too high (18%). Some of the measured barriers count from H₂ dissolved in the oxide, which could move that first error by 0.1 eV (6%) either way. Those are all in Si, SiGe, SiC or SiO₂, and no other material's, passivant's or step's energy was checked. r²SCAN's anharmonic X–H stretches were on average 2.6% from 12 measured ones, some of them on free surfaces. That failed our check, as it did no better between like cases than predicting no change. Against 10 measured levels of dangling bonds at Si and SiC under SiO₂, HSE06 was 0.58 eV off on average (28% of the gap). That failed our check, as it did no better between like cases than predicting no change. On Si its +1/0 levels were on average 0.31 eV too low (28%), and its 0/−1 levels 0.13 eV too high (12%). On SiC those of a C adatom over a second-layer C, which may not be the measured centre, were 2.01 eV too high (62%). Against 46 measured levels of main-group defects in bulk crystals, placed in the middle of such stacks' channels, HSE06 gave a value for 43, and was 0.13 eV off on average (7% of the gap). That missed our marks, but beat predicting no change between like cases. Against 24 measured levels of transition metals placed likewise, HSE06 was 0.18 eV off on average (13% of the gap). That passed our check. Against 9 measured levels in insulators, which are less surely assigned, HSE06 gave a value for 7, and was 0.54 eV off on average (8% of the insulator's calculated gap), mostly too low. That missed our marks, but beat predicting no change between like cases. Against 36 measured valence offsets at insulators, HSE06 was 0.73 eV off on average (36% of their size), mostly too low. That missed our marks, but beat predicting no change between like cases. HSE06's isotropic hyperfine couplings were a median of 22% from 9 measured ones. That missed our marks, but beat predicting no change between like cases. For SiO₂ on relaxed Si₀.₂₅Ge₀.₇₅(001), the HSE06 barrier for electrons from Si₀.₂₅Ge₀.₇₅ into amorphous SiO₂, as a mean over its interfaces, is 0.81 eV (26%) under one laboratory's measurement. On SiO₂ on relaxed Si₀.₂₅Ge₀.₇₅(001): The alloy's order has two planes of pure Ge and two of half Ge in turn, which a trend with depth will follow."}], "members": [{"member": "25%: a dangling bond on Ge, backed by three Si, with Si₀.₇₅Ge₀.₂₅", "note": "At mid-gap HSE06 has the charge −1 when bare, and 0 with the passivant. The stack was built round an H atom at this site, so a larger passivant may have less room than one that was there as the insulator grew.", "HSE06": 4.55, "HISS": 4.83, "r²SCAN": 4.64}, {"member": "50%: a dangling bond on Ge, backed by two Si and one Ge, with Si₀.₅Ge₀.₅", "note": "At mid-gap HSE06 has the charge −1 when bare, and 0 with the passivant. The stack was built round an H atom at this site, so a larger passivant may have less room than one that was there as the insulator grew.", "HSE06": 4.47, "HISS": 4.74, "r²SCAN": 4.58}, {"member": "75%: a dangling bond on Ge, backed by two Ge and one Si, with Si₀.₂₅Ge₀.₇₅", "note": "At mid-gap HSE06 has the charge −1 when bare, and 0 with the passivant. The stack was built round an H atom at this site, so a larger passivant may have less room than one that was there as the insulator grew.", "HSE06": 4.4, "HISS": 4.64, "r²SCAN": 4.53}], "agreement": {"margin": 0.05, "all methods": {"on_each_member's_sign": {"agree": 3, "disagree": 0}, "on_each_pair's_order": {"agree": 2, "disagree": 0, "too_close_to_tell": 1}}, "HISS against HSE06": {"on_each_member's_sign": {"agree": 3, "disagree": 0}, "on_each_pair's_order": {"agree": 3, "disagree": 0}, "mean_difference": 0.263, "mean_absolute_difference_as_percent_of_the_mean_size": 5.9, "mean_absolute_difference_in_changes_between_members_as_percent_of_their_mean_size": 26.7}, "r²SCAN against HSE06": {"on_each_member's_sign": {"agree": 3, "disagree": 0}, "on_each_pair's_order": {"agree": 2, "disagree": 0, "too_close_to_tell": 1}, "mean_difference": 0.11, "mean_absolute_difference_as_percent_of_the_mean_size": 2.5, "mean_absolute_difference_in_changes_between_members_as_percent_of_their_mean_size": 26.7}}}, {"quantity": "the energy that passivation takes up, in eV, with atoms exchanged with their elements and the Fermi level at mid-gap in the material that each member names", "methods_and_checks": [{"for": ["25%: a dangling bond on Ge, backed by three Si, with Si₀.₇₅Ge₀.₂₅"], "about": "Plane-wave PAW DFT, with waves that fade out about a cutoff of 510 eV and end at 561, the one k-point (¼, ¼, ¼) and 0.01 eV of Gaussian smearing. The meta-GGA r²SCAN and the screened hybrid HSE06 each relaxed all the atoms, at a fixed lattice. The learned potential PET-MAD proposed the forms. Each defect is in its lowest held charge, and a group such as OH is whole unless a note says otherwise. A layer's band edges are calculated apart, in the same functional on a k-mesh, and lined up by the potential at its inner atoms. They are the bulk material's, and lack a thin layer's confinement, though a monolayer's are those of the lone sheet. A crystal's have r²SCAN's shift from spin–orbit coupling, which nothing else has, and a glass's lie in the tails of its bands. Against 10 measured activation energies of H₂'s reaction with dangling bonds and of the H's loss, with zero-point terms, HSE06 was 0.35 eV off on average (16% of their size). That missed our marks, but beat predicting no change between like cases. The others' mean misses were: HISS 0.36 eV (17%), r²SCAN 0.39 eV (18%). At the Si and Ge of a channel, its barriers counted from H₂ in the gas were on average 0.33 eV too low (21%), and its energies to free an H atom 0.48 eV too high (18%). Some of the measured barriers count from H₂ dissolved in the oxide, which could move that first error by 0.1 eV (6%) either way. Those are all in Si, SiGe, SiC or SiO₂, and no other material's, passivant's or step's energy was checked. r²SCAN's anharmonic X–H stretches were on average 2.6% from 12 measured ones, some of them on free surfaces. That failed our check, as it did no better between like cases than predicting no change. Against 10 measured levels of dangling bonds at Si and SiC under SiO₂, HSE06 was 0.58 eV off on average (28% of the gap). That failed our check, as it did no better between like cases than predicting no change. On Si its +1/0 levels were on average 0.31 eV too low (28%), and its 0/−1 levels 0.13 eV too high (12%). On SiC those of a C adatom over a second-layer C, which may not be the measured centre, were 2.01 eV too high (62%). Against 46 measured levels of main-group defects in bulk crystals, placed in the middle of such stacks' channels, HSE06 gave a value for 43, and was 0.13 eV off on average (7% of the gap). That missed our marks, but beat predicting no change between like cases. Against 24 measured levels of transition metals placed likewise, HSE06 was 0.18 eV off on average (13% of the gap). That passed our check. Against 9 measured levels in insulators, which are less surely assigned, HSE06 gave a value for 7, and was 0.54 eV off on average (8% of the insulator's calculated gap), mostly too low. That missed our marks, but beat predicting no change between like cases. Against 36 measured valence offsets at insulators, HSE06 was 0.73 eV off on average (36% of their size), mostly too low. That missed our marks, but beat predicting no change between like cases. HSE06's isotropic hyperfine couplings were a median of 22% from 9 measured ones. That missed our marks, but beat predicting no change between like cases. On SiO₂ on relaxed Si₀.₇₅Ge₀.₂₅(001): The alloy's order has two planes of pure Si and two of half Ge in turn, which a trend with depth will follow."}, {"for": ["50%: a dangling bond on Ge, backed by two Si and one Ge, with Si₀.₅Ge₀.₅"], "about": "Plane-wave PAW DFT, with waves that fade out about a cutoff of 510 eV and end at 561, the one k-point (¼, ¼, ¼) and 0.01 eV of Gaussian smearing. The meta-GGA r²SCAN and the screened hybrid HSE06 each relaxed all the atoms, at a fixed lattice. The learned potential PET-MAD proposed the forms. Each defect is in its lowest held charge, and a group such as OH is whole unless a note says otherwise. A layer's band edges are calculated apart, in the same functional on a k-mesh, and lined up by the potential at its inner atoms. They are the bulk material's, and lack a thin layer's confinement, though a monolayer's are those of the lone sheet. A crystal's have r²SCAN's shift from spin–orbit coupling, which nothing else has, and a glass's lie in the tails of its bands. Against 10 measured activation energies of H₂'s reaction with dangling bonds and of the H's loss, with zero-point terms, HSE06 was 0.35 eV off on average (16% of their size). That missed our marks, but beat predicting no change between like cases. The others' mean misses were: HISS 0.36 eV (17%), r²SCAN 0.39 eV (18%). At the Si and Ge of a channel, its barriers counted from H₂ in the gas were on average 0.33 eV too low (21%), and its energies to free an H atom 0.48 eV too high (18%). Some of the measured barriers count from H₂ dissolved in the oxide, which could move that first error by 0.1 eV (6%) either way. Those are all in Si, SiGe, SiC or SiO₂, and no other material's, passivant's or step's energy was checked. r²SCAN's anharmonic X–H stretches were on average 2.6% from 12 measured ones, some of them on free surfaces. That failed our check, as it did no better between like cases than predicting no change. Against 10 measured levels of dangling bonds at Si and SiC under SiO₂, HSE06 was 0.58 eV off on average (28% of the gap). That failed our check, as it did no better between like cases than predicting no change. On Si its +1/0 levels were on average 0.31 eV too low (28%), and its 0/−1 levels 0.13 eV too high (12%). On SiC those of a C adatom over a second-layer C, which may not be the measured centre, were 2.01 eV too high (62%). Against 46 measured levels of main-group defects in bulk crystals, placed in the middle of such stacks' channels, HSE06 gave a value for 43, and was 0.13 eV off on average (7% of the gap). That missed our marks, but beat predicting no change between like cases. Against 24 measured levels of transition metals placed likewise, HSE06 was 0.18 eV off on average (13% of the gap). That passed our check. Against 9 measured levels in insulators, which are less surely assigned, HSE06 gave a value for 7, and was 0.54 eV off on average (8% of the insulator's calculated gap), mostly too low. That missed our marks, but beat predicting no change between like cases. Against 36 measured valence offsets at insulators, HSE06 was 0.73 eV off on average (36% of their size), mostly too low. That missed our marks, but beat predicting no change between like cases. HSE06's isotropic hyperfine couplings were a median of 22% from 9 measured ones. That missed our marks, but beat predicting no change between like cases. For SiO₂ on relaxed Si₀.₅Ge₀.₅(001), the HSE06 barrier for electrons from Si₀.₅Ge₀.₅ into amorphous SiO₂, as a mean over its interfaces, is 0.82 eV (27%) under one laboratory's measurement. "}, {"for": ["75%: a dangling bond on Ge, backed by two Ge and one Si, with Si₀.₂₅Ge₀.₇₅"], "about": "Plane-wave PAW DFT, with waves that fade out about a cutoff of 510 eV and end at 561, the one k-point (¼, ¼, ¼) and 0.01 eV of Gaussian smearing. The meta-GGA r²SCAN and the screened hybrid HSE06 each relaxed all the atoms, at a fixed lattice. The learned potential PET-MAD proposed the forms. Each defect is in its lowest held charge, and a group such as OH is whole unless a note says otherwise. A layer's band edges are calculated apart, in the same functional on a k-mesh, and lined up by the potential at its inner atoms. They are the bulk material's, and lack a thin layer's confinement, though a monolayer's are those of the lone sheet. A crystal's have r²SCAN's shift from spin–orbit coupling, which nothing else has, and a glass's lie in the tails of its bands. Against 10 measured activation energies of H₂'s reaction with dangling bonds and of the H's loss, with zero-point terms, HSE06 was 0.35 eV off on average (16% of their size). That missed our marks, but beat predicting no change between like cases. The others' mean misses were: HISS 0.36 eV (17%), r²SCAN 0.39 eV (18%). At the Si and Ge of a channel, its barriers counted from H₂ in the gas were on average 0.33 eV too low (21%), and its energies to free an H atom 0.48 eV too high (18%). Some of the measured barriers count from H₂ dissolved in the oxide, which could move that first error by 0.1 eV (6%) either way. Those are all in Si, SiGe, SiC or SiO₂, and no other material's, passivant's or step's energy was checked. r²SCAN's anharmonic X–H stretches were on average 2.6% from 12 measured ones, some of them on free surfaces. That failed our check, as it did no better between like cases than predicting no change. Against 10 measured levels of dangling bonds at Si and SiC under SiO₂, HSE06 was 0.58 eV off on average (28% of the gap). That failed our check, as it did no better between like cases than predicting no change. On Si its +1/0 levels were on average 0.31 eV too low (28%), and its 0/−1 levels 0.13 eV too high (12%). On SiC those of a C adatom over a second-layer C, which may not be the measured centre, were 2.01 eV too high (62%). Against 46 measured levels of main-group defects in bulk crystals, placed in the middle of such stacks' channels, HSE06 gave a value for 43, and was 0.13 eV off on average (7% of the gap). That missed our marks, but beat predicting no change between like cases. Against 24 measured levels of transition metals placed likewise, HSE06 was 0.18 eV off on average (13% of the gap). That passed our check. Against 9 measured levels in insulators, which are less surely assigned, HSE06 gave a value for 7, and was 0.54 eV off on average (8% of the insulator's calculated gap), mostly too low. That missed our marks, but beat predicting no change between like cases. Against 36 measured valence offsets at insulators, HSE06 was 0.73 eV off on average (36% of their size), mostly too low. That missed our marks, but beat predicting no change between like cases. HSE06's isotropic hyperfine couplings were a median of 22% from 9 measured ones. That missed our marks, but beat predicting no change between like cases. For SiO₂ on relaxed Si₀.₂₅Ge₀.₇₅(001), the HSE06 barrier for electrons from Si₀.₂₅Ge₀.₇₅ into amorphous SiO₂, as a mean over its interfaces, is 0.81 eV (26%) under one laboratory's measurement. On SiO₂ on relaxed Si₀.₂₅Ge₀.₇₅(001): The alloy's order has two planes of pure Ge and two of half Ge in turn, which a trend with depth will follow."}], "members": [{"member": "25%: a dangling bond on Ge, backed by three Si, with Si₀.₇₅Ge₀.₂₅", "note": "At mid-gap HSE06 has the charge −1 when bare, and 0 with the passivant. The stack was built round an H atom at this site, so a larger passivant may have less room than one that was there as the insulator grew.", "HSE06": -3.77, "HISS": -4.19, "r²SCAN": -3.78}, {"member": "50%: a dangling bond on Ge, backed by two Si and one Ge, with Si₀.₅Ge₀.₅", "note": "At mid-gap HSE06 has the charge −1 when bare, and 0 with the passivant. The stack was built round an H atom at this site, so a larger passivant may have less room than one that was there as the insulator grew.", "HSE06": -3.7, "HISS": -4.09, "r²SCAN": -3.73}, {"member": "75%: a dangling bond on Ge, backed by two Ge and one Si, with Si₀.₂₅Ge₀.₇₅", "note": "At mid-gap HSE06 has the charge −1 when bare, and 0 with the passivant. The stack was built round an H atom at this site, so a larger passivant may have less room than one that was there as the insulator grew.", "HSE06": -3.62, "HISS": -3.99, "r²SCAN": -3.67}], "agreement": {"margin": 0.05, "all methods": {"on_each_member's_sign": {"agree": 3, "disagree": 0}, "on_each_pair's_order": {"agree": 2, "disagree": 0, "too_close_to_tell": 1}}, "HISS against HSE06": {"on_each_member's_sign": {"agree": 3, "disagree": 0}, "on_each_pair's_order": {"agree": 3, "disagree": 0}, "mean_difference": -0.393, "mean_absolute_difference_as_percent_of_the_mean_size": 10.6, "mean_absolute_difference_in_changes_between_members_as_percent_of_their_mean_size": 33.3}, "r²SCAN against HSE06": {"on_each_member's_sign": {"agree": 3, "disagree": 0}, "on_each_pair's_order": {"agree": 2, "disagree": 0, "too_close_to_tell": 1}, "mean_difference": -0.03, "mean_absolute_difference_as_percent_of_the_mean_size": 0.8, "mean_absolute_difference_in_changes_between_members_as_percent_of_their_mean_size": 26.7}}}]}